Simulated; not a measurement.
{"material": "amorphous HfSiO₄", "defect": "Hf in place of Si", "method": "These results are calculated by density functional theory, in the hybrid HSE06 unless a key names another functional. The film is modelled by 6 periodic cells, with no surface, which were chosen from 8 for a low energy, a wide gap and few dangling bonds. First the learned potential PET-MAD-S 1.6 quenched them from the melt at about 70 K/ps, with springs to keep hot anions from pairing. r²SCAN then aged each by keeping whichever of over 100 local disturbances lowered it, and r²SCAN+rVV10 relaxed it to zero stress. Plain r²SCAN then relaxed its atoms once more. Each site is a random Si atom of a cell. The film only relaxes about the defect, and isn't melted or annealed with it, so an impurity that was there during growth may be bonded otherwise. Our plane-wave PAW DFT code relaxed each charge at fixed volume and spin, first in r²SCAN (500 eV) from distorted starts and from the neighbouring charges' structures, and then in HSE06 (450 eV) from the best of those, at Γ. Spin–orbit coupling and zero-point motion are left out. Charged cells have Kumagai and Oba's correction, and vertical levels that of Gake et al., both in our own code, with the film's dielectric constants from perturbation theory in r²SCAN, at Γ in one to three of its cells.", "known_error": "In our tests, mostly on vacancies, H and main-group guests in oxides and nitrides, a site's thermodynamic level in HSE06 moved by 0.05 eV in VASP at the same structures (root mean square), by 0.2 in a cell four times as large, and by 0.2 with 60% more starts, which moved a mean of six sites by 0.1. Most hardly moved, and a few by 1 eV or more. Those starts moved HSE06's vertical levels by 0.4 eV, and formation energies in both HSE06 and r²SCAN by 0.2, apart from two sites in Si₃N₄. Where we compared them, HSE06's gaps of such cells lay from about 1.5 eV under measured ones (SiO₂ and AlN) to about 1 over (Nb₂O₅), so whether a level near an edge is in a real film's gap isn't settled.", "check_against_measurements": "In HSE06, eleven vertical levels in amorphous oxides were 0.9 eV from measured absorption, photoemission and detrapping energies (root mean square), which misses our bar of 0.6, though an absorption also has the attraction that these leave out. The error in a change was 1.2 eV, against 2.1 for predicting none. HSE06's thermodynamic levels in two silicate glasses failed against redox potentials in melts: under 80% of pairs were in order, and changes were worse than predicting none. A melt compensates each charge and these cells don't, and the errors follow the defect's charge, by about 1 eV for each unit.", "definitions": "A level is the Fermi level at which two relaxed charges are equal in energy, whatever barrier lies between them. A vertical level keeps the atoms of its first charge, and has no attraction between electron and hole. Each method's edges are its own highest filled and lowest empty levels of the same cell with nothing added. They can be tail states, and they and the film's own traps can lie on the miscoordinated atoms that a fast quench leaves. U is the level at which a charge gains an electron less that at which it loses one. It is given only at sites where every carrier is on or beside the defect, and the spin on the Hf changes in both steps with no bond between anions made or broken, so its mean needn't be the difference of the mean levels. A carrier counts as spread if under about half of it lies in a sphere of 15 atoms' volume. So small a cell can't hold a shallow, hydrogen-like state. A state with no unpaired electron is spin-restricted. Each method has its own state of each charge, which is the lowest that it found, except that one with a spread carrier has to be 0.7 eV lower to count, and one with a carrier trapped elsewhere 0.5 eV. Charges that weren't tried can be lower, as the film itself can trap further carriers. A bond is any contact within 0.45 Å of the covalent radii's sum that no third atom bridges at over 80°. Formation energies have the Fermi level at the method's own valence edge, and exchange atoms with hcp Hf and Si. They leave out what the glass itself gained, where undoing the defect shows a gain. If the Hf held all the change, its formal valence would be the charge plus 4. An atom's spin or share is that in its Voronoi cell.", "charges_tried": ["+1", "0", "−1"], "site": "4 of 6", "place_angstrom": [2.05, 1.76, 7.84], "bonds_of_the_Si_that_was_there_in_r2scan": "O at 1.61, O at 1.61, O at 1.63, O at 1.64 Å", "the_host_cells_atoms_by_number_of_bonds_in_r2scan": {"Hf": {"5": 4, "6": 9, "7": 5}, "O": {"2": 37, "3": 33, "4": 2}, "Si": {"4": 18}}, "structure_before_relaxing_made_from_the_r2scan_host": {"lattice_angstrom": [[11.671, 0.136, -0.065], [0.136, 11.793, 0.113], [-0.066, 0.114, 11.023]], "positions_angstrom": {"Hf1": [11.41, 11.2, 8.56], "Hf2": [4.65, 9.94, 5.41], "Hf3": [6.62, 8.73, 2.95], "Hf4": [5.67, 0.86, 3.98], "Hf5": [9.27, 8.8, 1.05], "Hf6": [10.23, 3.2, 1.16], "Hf7": [3.83, 8.27, 1.97], "Hf8": [5.29, 6.45, 5.55], "Hf9": [5.61, 5.52, 9.22], "Hf10": [6.31, 8.98, 8.08], "Hf11": [10.28, 2.3, 8.36], "Hf12": [6.39, 11.01, 0.47], "Hf13": [8.24, 10.66, 5.15], "Hf14": [5.71, 2.35, 0.66], "Hf15": [7.97, 11.83, 8.65], "Hf16": [9.15, 7.39, 5.7], "Hf17": [7.79, 4.68, 6.71], "Hf18": [9.25, 2.15, 4.93], "O19": [7.54, 10.64, 6.95], "O20": [0.67, 1.09, 8.43], "O21": [11.48, 3.58, 7.49], "O22": [1.17, 6.86, 9.68], "O23": [1.81, 2.32, 6.34], "O24": [0.93, 4.69, 5.54], "O25": [10.71, 7.82, 8.32], "O26": [3.38, 10.98, 4.02], "O27": [9.76, 3.53, 10.1], "O28": [8.96, 8.13, 10.3], "O29": [9.8, 1.26, 1.34], "O30": [9.29, 5.88, 3.7], "O31": [0.27, 10.84, 6.74], "O32": [4.72, 10.29, 7.57], "O33": [9.98, 5.2, 1.3], "O34": [6.14, 0.87, 2.03], "O35": [3.28, 0.73, 7.89], "O36": [2.2, 9.01, 2.75], "O37": [5.1, 0.8, 10.74], "O38": [0.75, 9.47, 9.25], "O39": [7.55, 3.04, 0.27], "O40": [1.28, 7.79, 7.23], "O41": [2.63, 3.85, 2.88], "O42": [7.49, 4.55, 8.91], "O43": [5.82, 8.44, 6.19], "O44": [0.48, 3.04, 1.47], "O45": [7.77, 3.82, 4.8], "O46": [8.24, 8.19, 7.69], "O47": [6.71, 10.28, 9.63], "O48": [8.19, 11.91, 10.83], "O49": [2.85, 3.02, 0.34], "O50": [10.01, 11.86, 4.85], "O51": [3.21, 7.4, 0.32], "O52": [4.95, 3.49, 9.88], "O53": [6.02, 0.78, 8.04], "O54": [11.15, 2.63, 5.03], "O55": [9.58, 10.19, 8.83], "O56": [1.72, 5.28, 0.78], "O57": [2.62, 9.2, 5.48], "O58": [9.0, 2.96, 6.75], "O59": [11.02, 7.04, 5.2], "O60": [4.76, 8.36, 3.94], "O61": [8.16, 2.05, 8.95], "O62": [5.77, 5.23, 7.15], "O63": [3.35, 5.34, 9.81], "O64": [4.64, 2.51, 4.15], "O65": [10.49, 0.72, 9.95], "O66": [5.55, 7.44, 8.97], "O67": [5.17, 9.63, 1.46], "O68": [9.67, 0.57, 7.51], "O69": [6.45, 5.68, 0.0], "O70": [5.45, 6.95, 2.13], "O71": [7.2, 4.95, 2.42], "O72": [1.85, 6.92, 4.72], "O73": [10.32, 10.45, 0.78], "O74": [4.59, 5.15, 4.21], "O75": [0.56, 10.4, 4.23], "O76": [7.75, 9.99, 1.79], "O77": [9.26, 3.27, 3.03], "O78": [0.17, 5.55, 3.18], "O79": [9.28, 5.81, 6.89], "O80": [6.27, 10.54, 4.17], "O81": [7.31, 6.32, 5.37], "O82": [7.77, 7.42, 1.72], "O83": [2.49, 3.04, 8.75], "O84": [10.49, 7.73, 2.14], "O85": [10.0, 9.55, 5.61], "O86": [8.04, 8.71, 4.37], "O87": [7.51, 0.94, 4.7], "O88": [4.97, 3.69, 1.9], "O89": [4.8, 0.22, 5.76], "O90": [3.67, 6.99, 6.59], "Si91": [9.37, 8.56, 8.81], "Si92": [6.72, 6.18, 1.47], "Si93": [3.33, 3.66, 9.94], "Si94": [0.61, 7.98, 8.66], "Si95": [10.43, 6.18, 2.49], "Si96": [9.82, 11.92, 0.34], "Si97": [11.12, 10.73, 5.34], "Si98": [4.7, 0.16, 7.4], "Si99": [4.22, 3.85, 3.33], "Si100": [2.11, 9.98, 4.02], "Si101": [0.49, 3.26, 6.1], "Si102": [0.53, 5.99, 4.7], "Si103": [2.3, 6.34, 10.68], "Si104": [8.12, 3.38, 9.85], "Si105": [1.89, 3.8, 1.45], "Si106": [8.33, 4.56, 3.47], "Si107": [2.34, 7.66, 6.06], "Hf108": [2.05, 1.76, 7.84]}}, "gap_in_hse06_ev": 5.93, "gap_in_r2scan_ev": 4.77, "levels": [{"charges": "+1/0", "above_valence_edge_in_hse06_ev": 1.0, "below_conduction_edge_in_hse06_ev": 4.93, "above_valence_edge_in_r2scan_ev": 0.37, "notes_on_hse06": ["Here a carrier lies mainly on the film's atoms beyond the defect's first neighbours at charge +1, in a trap that the film has anyway or that the defect made."]}, {"charges": "0/−1", "above_valence_edge_in_hse06_ev": 5.33, "below_conduction_edge_in_hse06_ev": 0.61, "above_valence_edge_in_r2scan_ev": 4.45, "notes_on_hse06": ["Here a carrier lies mainly on the film's atoms beyond the defect's first neighbours at charge −1, in a trap that the film has anyway or that the defect made."]}], "states_in_hse06": [{"charge": "+1", "unpaired_electrons": 1, "carriers": "some trapped elsewhere in the film", "lowest_of_the_charges_tried_at_fermi_levels": "below 1.00 eV", "formation_energy_in_r2scan_ev": -1.61, "correction_included_in_hse06_ev": 0.37, "bonds_of_the_added_Hf": "O at 1.94, O at 1.95, O at 1.96, O at 1.99, O at 2.27 Å", "atoms_with_most_spin": [{"atom": "O37", "spin": 0.76, "from_the_added_atom_angstrom": 4.6, "bonds": "Hf at 2.09, Hf at 2.09 Å"}, {"atom": "O34", "spin": 0.22, "from_the_added_atom_angstrom": 6.6, "bonds": "Hf at 2.09, Hf at 2.12, Hf at 2.29 Å"}], "other_minima": [{"uncorrected_energy_over_this_in_hse06_ev": 0.87, "unpaired_electrons": 1, "carriers": "on or beside the defect"}], "unpaired_electrons_tried_in_either_method": [1], "starts": {"HSE06": 5, "r²SCAN": 13}, "largest_force_ev_per_angstrom": 0.033, "relaxed_positions_of_atoms_that_moved_over_0.15_angstrom": {"Hf2": [4.69, 9.81, 5.57], "Hf4": [5.39, 0.7, 4.0], "Hf12": [6.35, 10.88, 0.54], "Hf15": [8.05, 11.79, 8.78], "Hf18": [9.12, 2.15, 4.8], "O20": [0.38, 1.02, 8.71], "O21": [11.65, 3.21, 7.25], "O22": [1.34, 6.86, 9.59], "O23": [1.79, 2.35, 5.78], "O24": [0.77, 4.8, 5.53], "O26": [3.56, 11.16, 4.1], "O31": [0.29, 11.05, 6.75], "O32": [4.76, 10.16, 7.69], "O34": [5.85, 0.77, 1.94], "O36": [2.26, 9.31, 2.78], "O37": [4.89, 0.8, 10.93], "O43": [6.01, 8.43, 6.22], "O47": [6.76, 10.16, 9.78], "O48": [7.99, 12.01, 11.01], "O51": [3.13, 7.48, 0.44], "O53": [5.99, 0.62, 8.36], "O54": [10.99, 2.77, 4.71], "O57": [2.59, 9.37, 5.47], "O59": [11.01, 7.19, 5.09], "O63": [3.52, 5.43, 9.96], "O65": [10.05, 0.56, 9.84], "O73": [10.17, 10.44, 0.8], "O75": [0.65, 10.7, 4.27], "O77": [9.12, 3.25, 2.9], "O83": [2.57, 3.36, 8.7], "O85": [10.05, 9.69, 5.65], "O87": [7.37, 0.88, 4.57], "O89": [4.93, 0.11, 5.93], "O90": [3.74, 7.3, 6.51], "Si96": [9.66, 11.9, 0.41], "Si97": [11.14, 10.89, 5.34], "Si98": [4.76, 0.03, 7.56], "Si100": [2.19, 10.27, 4.06], "Si101": [0.44, 3.24, 5.73], "Si107": [2.33, 7.81, 6.0], "Hf108": [1.87, 1.86, 7.68]}}, {"charge": "0", "unpaired_electrons": 0, "lowest_of_the_charges_tried_at_fermi_levels": "above 1.00 eV and below 5.33 eV", "formation_energy_in_r2scan_ev": -1.24, "bonds_of_the_added_Hf": "O at 1.93, O at 1.94, O at 1.96, O at 1.98, O at 2.26 Å", "unpaired_electrons_tried_in_either_method": [0], "starts": {"HSE06": 4, "r²SCAN": 11}, "largest_force_ev_per_angstrom": 0.017, "relaxed_positions_of_atoms_that_moved_over_0.15_angstrom": {"O20": [0.47, 0.99, 8.63], "O21": [11.7, 3.2, 7.24], "O23": [1.87, 2.4, 5.78], "O24": [0.7, 4.79, 5.53], "O35": [3.43, 0.73, 7.95], "O48": [8.08, 11.96, 10.92], "O51": [3.11, 7.58, 0.34], "O54": [11.08, 2.7, 4.69], "O59": [10.99, 7.21, 5.06], "O63": [3.53, 5.49, 9.98], "O65": [10.25, 0.6, 9.9], "O77": [9.14, 3.25, 2.92], "O83": [2.6, 3.45, 8.69], "Si93": [3.41, 3.82, 9.98], "Si101": [0.48, 3.23, 5.73], "Hf108": [1.94, 1.92, 7.68]}}, {"charge": "−1", "unpaired_electrons": 1, "carriers": "some trapped elsewhere in the film", "lowest_of_the_charges_tried_at_fermi_levels": "above 5.33 eV", "formation_energy_in_r2scan_ev": 3.2, "correction_included_in_hse06_ev": -0.07, "bonds_of_the_added_Hf": "O at 1.94, O at 1.95, O at 1.96, O at 1.98, O at 2.27 Å", "atoms_with_most_spin": [{"atom": "Hf3", "spin": 0.34, "from_the_added_atom_angstrom": 8.2, "bonds": "O at 2.07, O at 2.12, O at 2.15, O at 2.17, O at 2.17, O at 2.32, O at 2.39 Å"}, {"atom": "Hf8", "spin": 0.28, "from_the_added_atom_angstrom": 6.2, "bonds": "O at 2.02, O at 2.06, O at 2.07, O at 2.19, O at 2.22, O at 2.35 Å"}], "other_minima": [{"uncorrected_energy_over_this_in_hse06_ev": 0.06, "unpaired_electrons": 1}], "unpaired_electrons_tried_in_either_method": [1], "starts": {"HSE06": 4, "r²SCAN": 11}, "largest_force_ev_per_angstrom": 0.034, "relaxed_positions_of_atoms_that_moved_over_0.15_angstrom": {"Hf4": [5.53, 0.76, 3.98], "Hf8": [5.39, 6.56, 5.34], "Hf18": [9.13, 2.16, 4.81], "O20": [0.45, 1.02, 8.65], "O21": [11.67, 3.21, 7.23], "O23": [1.81, 2.37, 5.76], "O24": [0.73, 4.79, 5.51], "O31": [0.3, 11.02, 6.77], "O36": [2.14, 9.21, 2.76], "O43": [5.97, 8.5, 6.18], "O48": [8.09, 11.96, 10.95], "O51": [3.02, 7.61, 0.34], "O54": [11.01, 2.74, 4.68], "O59": [10.99, 7.19, 5.07], "O60": [4.62, 8.33, 4.0], "O63": [3.5, 5.5, 9.97], "O65": [10.25, 0.61, 9.92], "O70": [5.28, 6.95, 2.01], "O75": [0.57, 10.61, 4.27], "O77": [9.07, 3.24, 2.89], "O83": [2.59, 3.45, 8.66], "O85": [10.04, 9.66, 5.71], "O90": [3.77, 7.21, 6.45], "Si93": [3.39, 3.82, 9.97], "Si100": [2.11, 10.15, 4.05], "Si101": [0.44, 3.23, 5.71], "Hf108": [1.91, 1.92, 7.67]}}]}